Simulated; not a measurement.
{"formula": "SrCaAgAu", "space_group": "Amm2", "property": "plasma frequency and Fermi velocity", "method": {"name": "r²SCAN", "program": "The DFT code and BoltzTraP2 26.3.1", "known_error": "In our tests on 28 metals, its plasma frequencies missed the measured ones by 13% in the median and were mostly too high, most of all in the magnets Fe and FeSn, at 1.7 and 2.6 times the measured."}, "notes": ["BoltzTraP2 interpolated the bands from 318 irreducible k-points. The sums over the Fermi surface are at 300 K, without spin–orbit coupling. The plasma frequency is Drude's, unscreened. All electrons are taken to have one mean free path λ, which isn't calculated. Correlations that make electrons heavier are left out."], "values": {"plasma_frequency_eV": 4.42, "rms_fermi_velocity_1e5_m_per_s": 5.77, "resistivity_times_mean_free_path_1e-16_ohm_m2": 16.3, "lowest_plasma_frequency_eV": 3.9, "highest_plasma_frequency_eV": 5.24, "resistivity_times_mean_free_path_along_best_axis_1e-16_ohm_m2": 12.7, "resistivity_times_mean_free_path_along_worst_axis_1e-16_ohm_m2": 20.3}, "structure": {"cell": {"a": 4.657, "b": 4.228, "c": 11.457}, "sites": [["Sr", "2a", 0, 0, 0], ["Ca", "2b", 0.5, 0, 0.2801], ["Ag", "2b", 0.5, 0, 0.5732], ["Au", "2a", 0, 0, 0.72]], "relaxed_in": "r²SCAN", "starting_structure": "a calculated one from the Alexandria database"}, "ground_state": {"method": "r²SCAN", "program": "dft", "energy_above_hull_meV_per_atom": 23, "magnetic_order": "none"}, "notes_on_the_results": {"notes": ["The plasma frequency is 5.24 eV along a, 3.99 along b and 3.90 along c, with a root mean square of 4.42. On their own k-mesh, these sums have 0.63 states per eV and atom at the Fermi level.", "The resistivity times λ is 12.7 × 10⁻¹⁶ Ω m² along a, 18.0 along b and 20.3 along c, with a harmonic mean of 16.3."]}, "run_times": {"this_property": ["r²SCAN single point with band energies, 3 runs (4 atoms, 420 k-points): from 22 s (bands at 132 k-points) to 37 s (bands at 320 k-points) on 4 vCPUs (AMD EPYC), summing to 82 s.", "BoltzTraP2, band interpolation and Boltzmann transport, 2 runs (4 atoms, 4 bands): 9 s (132 irreducible k-points) and 10 s (318 irreducible k-points) on 4 vCPUs (AMD EPYC).", "Together these used 6.7 vCPU-minutes."]}}